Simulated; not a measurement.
{"formula": "V4Cr3Rh", "space_group": "P4/mmm", "property": "electric field gradients and quadrupole couplings", "method": {"name": "r²SCAN", "program": "dft", "known_error": "In our tests on 74 crystals, none a known magnet or with a U, 83 quadrupole couplings lay typically 10% from the measured ones, but small ones can be far off, and in four salts with nearly degenerate d orbitals Fe's Mössbauer splittings were mostly 1.6 to 3 times too large."}, "notes": ["The gradients are for atoms at rest. Vzz is the tensor's principal value of largest size. A coupling is the size of eQVzz/h, for the isotope's tabulated quadrupole moment Q (Stone, IAEA, INDC(NDS)-0833, 2021). A site's number counts its element's sites in the structure's order.", "The gradients are those of the magnetic state, whose order, uneven filling of the orbitals or slight distortion can give a site a gradient or an asymmetry that the structure's symmetry forbids. Where it makes a site's atoms differ, the largest is given. An NQR line leaves out the hyperfine field of that order, which would split it.", "The remaining notes are on the crystal's structure and ground state.", "r²SCAN puts the magnetic metals Cr, Fe and Co too low in energy beside many of their compounds, so one that has been made can seem unstable, most of all where that element is among its competing phases.", "r²SCAN can give a metal moments that are too large, or that the real one lacks, and can choose the wrong order."], "caution": "Some of these results are doubtful; see the notes after them.", "values": {"sites": {"V": {"Vzz_1e21_V_per_m2": 0.53, "asymmetry": 0.67, "Vzz_axis": "at right angles to c", "isotope": "51V", "quadrupole_coupling_size_MHz": 0.667, "highest_NQR_line_MHz": 0.136}, "Cr1": {"Vzz_1e21_V_per_m2": -0.32, "asymmetry": 0.0, "isotope": "53Cr", "quadrupole_coupling_size_MHz": 1.17, "highest_NQR_line_MHz": 0.587}, "Cr2": {"Vzz_1e21_V_per_m2": -2.98, "asymmetry": 0.0, "isotope": "53Cr", "quadrupole_coupling_size_MHz": 10.8, "highest_NQR_line_MHz": 5.4}, "Cr3": {"Vzz_1e21_V_per_m2": 3.5, "asymmetry": 0.0, "isotope": "53Cr", "quadrupole_coupling_size_MHz": 12.7, "highest_NQR_line_MHz": 6.35}, "Rh": {"Vzz_1e21_V_per_m2": 2.77, "asymmetry": 0.0}}}, "structure": {"cell": {"a": 4.177, "c": 5.923}, "sites": [["V", "4i", 0, 0.5, 0.2433], ["Cr", "1a", 0, 0, 0], ["Cr", "1b", 0, 0, 0.5], ["Cr", "1c", 0.5, 0.5, 0], ["Rh", "1d", 0.5, 0.5, 0.5]], "relaxed_in": "r²SCAN", "starting_structure": "a calculated one from the Alexandria database"}, "ground_state": {"method": "r²SCAN", "program": "dft", "energy_above_hull_meV_per_atom": 35, "magnetic_order": "ferrimagnetic"}, "notes_on_the_results": {"notes": ["At V, a coarser mesh of k-points changes the gradient by 5%.", "By Löwdin's projections, V's d orbitals hold 3.89 electrons, and dxy + dx²−y² − (dxz + dyz)/2 − dz² is +0.11, with z along the axis of Vzz. These counts move charge from anions to cations, so they compare only between sites with like neighbours, and to about 0.03 electron. A positive imbalance makes Vzz more positive, but uneven p orbitals, which aren't counted, often outweigh it.", "At Cr1, Cr2, Cr3 and Rh, a coarser mesh of k-points may change the gradient by up to a quarter, or by 0.04 × 10²¹ V/m² where it is small."]}, "run_times": {"this_property": ["r²SCAN single point with electric field gradients, 2 runs (8 atoms, spin-polarised): 58 s (1,792 k-points) and 91 s (3,872 k-points) on 16 vCPUs (AMD EPYC).", "r²SCAN single point (8 atoms, 864 k-points, spin-polarised): 83 s on 4 vCPUs (AMD EPYC).", "Together these used 45 vCPU-minutes."]}}